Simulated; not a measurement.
{"formula": "HfMnFeAl", "space_group": "F-43m", "property": "orbital make-up of the electronic states", "method": {"name": "r²SCAN, with Löwdin's projections of the states", "program": "our DFT code", "known_error": "In our tests on 61 crystals, our DFT code and VASP agreed within 0.05 eV on a centre and 1 point on a share nine times in ten, but another choice of orbitals often changes a share by 10 to 60% of itself, and typically moves a centre by 0.1 eV, or by 0.3 for an early metal's d and 0.7 for a metal's p."}, "notes": ["Our DFT code projects the states on free atoms' orbitals, made orthogonal by Löwdin's method, and our own script averages over energy, so counts and shares are approximate.", "A shell's centre is the mean energy of the middle 80% of its filled states, over all its element's atoms, and its marks are the means around their 10% and 90% points. Its count includes its share of the bonds, so a formally empty shell has one too.", "Energies are from the Fermi level, and states are counted down to −12 eV, or −17 for Hf 5d and Al 3p. A shell may have gaps between its marks, so its centre is a mean and needn't be a level. Weight in a distant band can pull a mark far out, and the centre too.", "Densities of states are of both spins, and are converged to about 5%, except beside narrow peaks and in dips. Those at the Fermi level are averaged over about 0.1 eV, so beside a steep edge they take in its tail.", "The rest of the states lies in shells that aren't named, such as most elements' outer s, or in no orbital, as between the atoms. Most metals' empty p shells aren't projected on, so their neighbours' counts and shares take in part of that weight.", "These states are calculated without spin–orbit coupling, which would split Hf 5d.", "The remaining notes are on the crystal's structure and ground state.", "r²SCAN puts the magnetic metals Cr, Fe and Co too low in energy beside many of their compounds, so one that has been made can seem unstable, most of all where that element is among its competing phases.", "r²SCAN can give a metal moments that are too large, or that the real one lacks, and can choose the wrong order."], "caution": "The crystal's structure or ground state is in some doubt; see the notes after the results.", "values": {"filled_shells": {"Hf 5d": {"electrons_per_atom": 3.4, "centre_eV": -2.36, "lower_mark_eV": -5.2, "upper_mark_eV": -0.6}, "Mn 3d": {"electrons_per_atom": 5.6, "centre_eV": -2.96, "lower_mark_eV": -4.2, "upper_mark_eV": -1.0}, "Fe 3d": {"electrons_per_atom": 6.9, "centre_eV": -1.92, "lower_mark_eV": -3.5, "upper_mark_eV": -0.5}, "Al 3p": {"electrons_per_atom": 2.6, "centre_eV": -3.06, "lower_mark_eV": -5.5, "upper_mark_eV": -0.8}}, "states_at_the_fermi_level_per_eV_per_atom": 0.29, "mean_states_per_eV_per_atom_in_ranges_from_the_fermi_level": {"−1.5 to 0 eV": 0.96, "−0.3 to 0 eV": 0.6, "0 to 0.3 eV": 0.25, "0 to 1.5 eV": 0.75}, "shares_at_the_fermi_level_percent": {"Fe 3d": 33, "Hf 5d": 24, "Mn 3d": 17, "Al 3p": 15, "the rest": 11}, "states_at_the_fermi_level_per_eV_per_atom_of_its_element": {"Hf 5d": 0.28, "Mn 3d": 0.2, "Fe 3d": 0.39, "Al 3p": 0.17}}, "structure": {"cell": {"a": 6.2}, "sites": [["Hf", "4a", 0, 0, 0], ["Mn", "4c", 0.25, 0.25, 0.25], ["Fe", "4d", 0.75, 0.75, 0.75], ["Al", "4b", 0.5, 0.5, 0.5]], "relaxed_in": "r²SCAN", "starting_structure": "a calculated one from the Open Quantum Materials Database"}, "ground_state": {"method": "r²SCAN", "program": "our DFT code", "energy_above_hull_meV_per_atom": 100, "magnetic_order": "ferrimagnetic"}, "notes_on_the_results": {"notes": ["Within 1.5 eV of the Fermi level the density of states, per eV and atom and averaged over about 0.1 eV, is highest (1.46) at −1.10 eV. It stays above half of that from −1.43 to −0.43 eV. Within 1.5 eV of the Fermi level it is lowest (0.23) at +0.10 eV.", "The remaining notes are on the crystal's structure and ground state.", "In its magnetic order, a distortion shifts atoms by up to 0.01 Å, which is averaged out in the structure that is given."]}, "run_times": {"this_property": ["Our DFT code, r²SCAN single point with density of states (16 atoms, 6×6×6 k-mesh, 11×11×11 k-mesh for the density of states, spin-polarised): 75 s on 16 vCPUs (AMD EPYC)."]}}